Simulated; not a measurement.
{"formula": "NaNiPaSe3", "space_group": "Cmcm", "property": "Bader charges", "method": {"name": "r²SCAN, with Bader's analysis of the density", "program": "our DFT code", "known_error": "In our tests on over 100 crystals, our DFT code's and VASP's mean charges of an element differed by 0.01 e in the median, and by about 0.3 e at most, in perchlorates, where our DFT code's match a calculation with all the electrons."}, "notes": ["A Bader charge is not an oxidation state: in a salt it's usually smaller, and in an alloy it also counts how the atoms share the space.", "Our own script averages the atoms' charges, and gives any maximum of the density on a bond between two like atoms of a non-metal or metalloid to those atoms.", "The values leave out spin–orbit coupling.", "The remaining notes are on the crystal's structure and ground state.", "Few compounds of Pa have been made, so a missing competing phase is likelier than usual.", "With spin–orbit coupling a gap in r²SCAN is usually too narrow, so it needn't be nearer the real one than the gap without."], "values": {"mean_charges_e": {"Na": 0.88, "Ni": 0.11, "Pa": 2.04, "Se": -1.01}, "mean_basin_volumes_Å3": {"Na": 10.1, "Ni": 14.2, "Pa": 19.8, "Se": 31.7}}, "structure": {"cell": {"a": 3.96, "b": 13.62, "c": 10.326}, "sites": [["Na", "4c", 0, 0.2477, 0.25], ["Ni", "4c", 0, 0.5227, 0.25], ["Pa", "4a", 0, 0, 0], ["Se", "4c", 0, 0.9203, 0.25], ["Se", "8f", 0, 0.3645, 0.5745]], "relaxed_in": "r²SCAN", "starting_structure": "a calculated one from the Alexandria database"}, "ground_state": {"method": "r²SCAN", "program": "our DFT code", "energy_above_hull_meV_per_atom": 0, "magnetic_order": "none"}, "notes_on_the_results": {"notes": ["The remaining notes are on the crystal's structure and ground state.", "At its size, the gap in r²SCAN is typically 20 to 40% too narrow, by our tests, and can be under half the real one."]}, "run_times": {"this_property": ["Our DFT code, r²SCAN single point with Bader charges (12 atoms, 144 k-points): 54 s on 4 vCPUs (Intel Xeon)."]}}